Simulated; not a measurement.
{"formula": "ZrRuIrGa", "space_group": "F-43m", "property": "optical response and colour of a metal", "method": {"name": "r²SCAN", "program": "dft", "known_error": "In our tests on 21 metals, its reflectance near 633 nm missed the measured one by 4 percentage points in the median, but by 19 to 28 in copper, TiN and AuAl₂, and in an earlier test by 38 in VN."}, "notes": ["The spectrum is that of independent particles, without local fields or spin–orbit coupling. The free electrons' damping isn't calculated, but taken as 0.1 eV. The transitions between bands are smeared by 0.1 eV, and their lifetimes, which would smooth peaks and dips, are left out.", "A reflectance is a flat surface's at normal incidence, and the colour is that of its mirror reflection in daylight. They and ε are means over polarisations. The film is free-standing and has that mean ε, and the sunlight is AM1.5G. The sphere is far smaller than the wavelength, and a value for a range is a mean over photon energy. The dip is the lowest clear local minimum from 390 to 750 nm, and its place is only rough."], "caution": "Some of these results are doubtful; see the notes after them.", "values": {"unscreened_plasma_energy_of_free_electrons_eV": null, "lowest_plasmon_eV": null, "interband_onset_eV": null, "reflectance_percent": {"450 nm": 43, "550 nm": 52, "633 nm": 54, "650 nm": 54}, "permittivity_at_633_nm": {"ε1": 15, "ε2": 28}, "dip_in_reflectance": {"wavelength_nm": 480, "reflectance_percent": 42}, "interband_ε2": {"0.5 eV": 13, "0.75 eV": 17, "1 eV": 19, "1.25 eV": 24, "1.5 eV": 25, "2 eV": 28, "3 eV": 16, "5 eV": 17}, "colour_CIELAB": {"L*": 77, "a*": 2, "b*": 9, "C*": 9}, "sunlight_absorbed_by_an_opaque_piece_percent": 48, "daylight_through_a_10_nm_film_percent": 20, "absorption_of_a_small_sphere_in_water_um2_per_um3": {"400 to 700 nm": 8.2, "700 to 1350 nm": 2.4}, "mean_interband_ε2_from_800_to_2500_nm": 20}, "structure": {"cell": {"a": 6.285}, "sites": [["Zr", "4a", 0, 0, 0], ["Ru", "4c", 0.25, 0.25, 0.25], ["Ir", "4d", 0.75, 0.75, 0.75], ["Ga", "4b", 0.5, 0.5, 0.5]], "relaxed_in": "r²SCAN", "starting_structure": "a calculated one from the Open Quantum Materials Database"}, "ground_state": {"method": "r²SCAN", "program": "dft", "energy_above_hull_meV_per_atom": 0, "magnetic_order": "none"}, "notes_on_the_results": {"notes": ["In this method it is a semimetal, whose few free carriers depend on how the Fermi level is smeared. Their plasma energy comes out about 0.9 eV, which is too rough to count as a value, and the plasmon gets none either.", "Up to 8 eV, the mean ε₂ of the transitions between bands has local peaks of 28 at 1.9 eV and 29 at 3.5 eV. It is already over 1 at 0.3 eV, the lowest energy that is looked at, so no onset is given.", "Between 0.5 and 5 eV, a small sphere of it in water absorbs with its most prominent peak at 2.44 eV, where its cross-section for each volume is 11 μm² per μm³ and ε is 7.2 + 16i. By 5 eV that cross-section has risen further, to 32. The sphere's plasmon needs ε₁ near −3.5 and a small ε₂.", "The remaining notes are on the crystal's structure and ground state.", "The ground state's bands, in r²SCAN, touch or overlap only slightly, and that functional can close a real gap."]}, "run_times": {"this_property": ["r²SCAN single point with independent-particle optics (4 atoms, 1,024 k-points, 35 empty bands): 2.8 min on 4 vCPUs (AMD EPYC)."]}}